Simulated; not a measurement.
{"formula": "Nb3W13", "space_group": "Amm2", "property": "optical response and colour of a metal", "method": {"name": "r²SCAN", "program": "dft", "known_error": "In our tests on 21 metals, its reflectance near 633 nm missed the measured one by 4 percentage points in the median, but by 19 to 28 in copper, TiN and AuAl₂, and in an earlier test by 38 in VN."}, "notes": ["The spectrum is that of independent particles, without local fields or spin–orbit coupling. The free electrons' damping isn't calculated, but taken as 0.1 eV. The transitions between bands are smeared by 0.1 eV, and their lifetimes, which would smooth peaks and dips, are left out.", "A reflectance is a flat surface's at normal incidence, and the colour is that of its mirror reflection in daylight. They and ε are means over polarisations. The film is free-standing and has that mean ε, and the sunlight is AM1.5G. The sphere is far smaller than the wavelength, and a value for a range is a mean over photon energy.", "The lowest plasmon is taken as the first energy at which ε₁ rises through zero with an ε₂ under 2, or under 5 if that zero is sharp. The strongest peak of energy loss can lie far higher. Over 8 eV ε₁ often grazes zero, so the plasmon can be many eV wide, and another zero could have counted. Its energy hasn't been tested against measurement."], "values": {"unscreened_plasma_energy_of_free_electrons_eV": 6.46, "polarisation_of_plasmon_and_onset": "none, as they are those of the mean ε", "lowest_plasmon_eV": 15.44, "interband_onset_eV": null, "reflectance_percent": {"450 nm": 53, "550 nm": 55, "633 nm": 59, "650 nm": 59}, "permittivity_at_633_nm": {"ε1": -1.4, "ε2": 26}, "interband_ε2": {"0.5 eV": 30, "0.75 eV": 21, "1 eV": 28, "1.25 eV": 32, "1.5 eV": 30, "2 eV": 24, "3 eV": 20, "5 eV": 22}, "plasmonic_quality_−ε1/ε2_at_633_nm": 0.05, "colour_CIELAB": {"L*": 79, "a*": 1, "b*": 3, "C*": 3}, "sunlight_absorbed_by_an_opaque_piece_percent": 37, "daylight_through_a_10_nm_film_percent": 19, "width_of_hyperbolic_range_eV": 0.0, "absorption_of_a_small_sphere_in_water_um2_per_um3": {"400 to 700 nm": 11, "700 to 1350 nm": 4.4}, "mean_interband_ε2_from_800_to_2500_nm": 28}, "structure": {"cell": {"a": 6.379, "b": 9.028, "c": 9.018}, "sites": [["Nb", "2a", 0, 0, 0], ["Nb", "4c", 0.2509, 0, 0.2523], ["W", "2a", 0, 0, 0.5036], ["W", "2b", 0.5, 0, 0.5037], ["W", "2b", 0.5, 0, 0.9992], ["W", "4c", 0.251, 0, 0.7505], ["W", "4d", 0, 0.2476, 0.7517], ["W", "4e", 0.5, 0.2478, 0.7514], ["W", "8f", 0.251, 0.2489, 0.5014]], "relaxed_in": "r²SCAN", "starting_structure": "a calculated one from the Alexandria database"}, "ground_state": {"method": "r²SCAN", "program": "dft", "energy_above_hull_meV_per_atom": 11, "magnetic_order": "none"}, "notes_on_the_results": {"notes": ["The free electrons' plasma energy is 6.46 eV (6.5 along a, 6.4 along b and 6.5 along c). The mean ε₁ first rises through zero at 2.16 eV, but with an ε₂ of 23 that is too damped to count as a plasmon. The lowest zero that is sharp, or has little loss, is the plasmon at 15.44 eV.", "Up to 8 eV, the mean ε₂ of the transitions between bands has local peaks of 32 at 1.3 eV and 26 at 5.4 eV. It is already over 1 at 0.3 eV, the lowest energy that is looked at, so no onset is given. A clear window, in which it stays under 1 just above the plasmon, is looked for only where the plasmon lies under 5 eV.", "The absorption of a small sphere of it in water has no strong, clear peak between 0.5 and 5 eV. The sphere's plasmon needs ε₁ near −3.5 and a small ε₂.", "From 2.12 eV to 2.17 eV, ε₁ is negative for one polarisation and positive for another. But to count as hyperbolic it has to be larger in size than ε₂ in both, and no such range is 0.05 eV wide. Within that stretch it comes nearest at 2.15 eV, where ε is 0.13 + 24i along a, −0.21 + 23i along b and −0.20 + 23i along c."]}, "run_times": {"this_property": ["r²SCAN single point with independent-particle optics (16 atoms, 250 k-points, 270 bands, k·p interpolation between the k-points): 1.8 min on 16 vCPUs (AMD EPYC)."]}}